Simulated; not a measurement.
{"series": "Y in the voids of amorphous Ta–Si–N with about 2.5 to 3 Ta to each Si", "what_changes": "the share of N", "about": "These values are gathered from the members' own records, and the series may have further members that aren't given here. A pair of members is compared in the methods that have both. The methods disagree on it if two put it in opposite orders, each by more than any stated margin, and it's otherwise too close to tell if one is within that margin. Signs are counted likewise. A percentage is null where the mean size is within the margin. Agreement between methods doesn't show that they're right.", "quantities": [{"quantity": "the mean solution energy of an extra atom that was put into a void, against its element, in eV", "methods_and_checks": ["Plane-wave PAW DFT, on paths that a learned potential proposed, in cells of 100 to 120 atoms that learned potentials quenched. The other methods are single points on them, and PBEsol's and RPBE's are scaled to their own volumes. This missed its check. It rests on three loose measurements of Cu's activation energy, with a mark of 25% on average. The last probably includes the energy of solution, and our mean top over the element is 58% under it. We found no value that we could use for amorphous Ta–N, Ta–Si–N, Ti–Si–N, W–N or a carbide. In 32 scored cases in metallic glasses the same barrier was on average 53% off, and too low in all. So these single hops' barriers and rates shouldn't be taken for those of long-range diffusion. No solution energy was checked. Sites differ, so in nitrides and carbides a case's mean solution energy has a standard error of about 0.24 eV (34% of its typical size), and its mean barrier one of 0.23 eV (18%). In other hosts those are 0.16 eV (26%) and 0.18 eV (16%)."], "members": [{"member": "amorphous Ta₇₅Si₂₅", "note": "In 2 of 6 places it took a host atom's site.", "r²SCAN": 3.08, "PBEsol": 2.79, "RPBE": 2.82}, {"member": "amorphous Ta₅₀Si₂₀N₃₀", "note": "In 1 of 6 places it took a host atom's site. Its record has doubts on 3 of 6 places.", "r²SCAN": -0.49, "PBEsol": -0.7, "RPBE": -0.41}, {"member": "amorphous Ta₃₆Si₁₄N₅₀", "note": "Its record has doubts on 4 of 6 places.", "r²SCAN": -1.99, "PBEsol": -2.34, "RPBE": -1.63}], "agreement": {"margin": 0.05, "all methods": {"on_each_member's_sign": {"agree": 3, "disagree": 0}, "on_each_pair's_order": {"agree": 3, "disagree": 0}}, "PBEsol against r²SCAN": {"on_each_member's_sign": {"agree": 3, "disagree": 0}, "on_each_pair's_order": {"agree": 3, "disagree": 0}, "mean_difference": -0.283, "mean_absolute_difference_as_percent_of_the_mean_size": 15.3, "mean_absolute_difference_in_changes_between_members_as_percent_of_their_mean_size": 2.8}, "RPBE against r²SCAN": {"on_each_member's_sign": {"agree": 3, "disagree": 0}, "on_each_pair's_order": {"agree": 3, "disagree": 0}, "mean_difference": 0.06, "mean_absolute_difference_as_percent_of_the_mean_size": 12.6, "mean_absolute_difference_in_changes_between_members_as_percent_of_their_mean_size": 12.2}}}, {"quantity": "the mean barrier of the lowest single hop that was found from where it came to rest, in eV", "methods_and_checks": ["Plane-wave PAW DFT, on paths that a learned potential proposed, in cells of 100 to 120 atoms that learned potentials quenched. The other methods are single points on them, and PBEsol's and RPBE's are scaled to their own volumes. This missed its check. It rests on three loose measurements of Cu's activation energy, with a mark of 25% on average. The last probably includes the energy of solution, and our mean top over the element is 58% under it. We found no value that we could use for amorphous Ta–N, Ta–Si–N, Ti–Si–N, W–N or a carbide. In 32 scored cases in metallic glasses the same barrier was on average 53% off, and too low in all. So these single hops' barriers and rates shouldn't be taken for those of long-range diffusion. No solution energy was checked. Sites differ, so in nitrides and carbides a case's mean solution energy has a standard error of about 0.24 eV (34% of its typical size), and its mean barrier one of 0.23 eV (18%). In other hosts those are 0.16 eV (26%) and 0.18 eV (16%)."], "members": [{"member": "amorphous Ta₇₅Si₂₅", "note": "In 2 of 6 places it took a host atom's site.", "r²SCAN": 2.14, "PBEsol": 2.01, "RPBE": 2.01}, {"member": "amorphous Ta₅₀Si₂₀N₃₀", "note": "In 1 of 6 places it took a host atom's site. Its record has doubts on 3 of 6 places.", "r²SCAN": 2.19, "PBEsol": 2.35, "RPBE": 2.08}, {"member": "amorphous Ta₃₆Si₁₄N₅₀", "note": "Its record has doubts on 4 of 6 places.", "r²SCAN": 2.66, "PBEsol": 2.58, "RPBE": 2.38}], "agreement": {"margin": 0.05, "all methods": {"on_each_member's_sign": {"agree": 3, "disagree": 0}, "on_each_pair's_order": {"agree": 2, "disagree": 0, "too_close_to_tell": 1}}, "PBEsol against r²SCAN": {"on_each_member's_sign": {"agree": 3, "disagree": 0}, "on_each_pair's_order": {"agree": 2, "disagree": 0, "too_close_to_tell": 1}, "mean_difference": -0.0167, "mean_absolute_difference_as_percent_of_the_mean_size": 5.3, "mean_absolute_difference_in_changes_between_members_as_percent_of_their_mean_size": 55.8}, "RPBE against r²SCAN": {"on_each_member's_sign": {"agree": 3, "disagree": 0}, "on_each_pair's_order": {"agree": 2, "disagree": 0, "too_close_to_tell": 1}, "mean_difference": -0.173, "mean_absolute_difference_as_percent_of_the_mean_size": 7.4, "mean_absolute_difference_in_changes_between_members_as_percent_of_their_mean_size": 32.7}}}, {"quantity": "the mean energy at that hop's top, against the guest's element, in eV", "methods_and_checks": ["Plane-wave PAW DFT, on paths that a learned potential proposed, in cells of 100 to 120 atoms that learned potentials quenched. The other methods are single points on them, and PBEsol's and RPBE's are scaled to their own volumes. This missed its check. It rests on three loose measurements of Cu's activation energy, with a mark of 25% on average. The last probably includes the energy of solution, and our mean top over the element is 58% under it. We found no value that we could use for amorphous Ta–N, Ta–Si–N, Ti–Si–N, W–N or a carbide. In 32 scored cases in metallic glasses the same barrier was on average 53% off, and too low in all. So these single hops' barriers and rates shouldn't be taken for those of long-range diffusion. No solution energy was checked. Sites differ, so in nitrides and carbides a case's mean solution energy has a standard error of about 0.24 eV (34% of its typical size), and its mean barrier one of 0.23 eV (18%). In other hosts those are 0.16 eV (26%) and 0.18 eV (16%)."], "members": [{"member": "amorphous Ta₇₅Si₂₅", "note": "In 2 of 6 places it took a host atom's site.", "r²SCAN": 5.23, "PBEsol": 4.8, "RPBE": 4.82}, {"member": "amorphous Ta₅₀Si₂₀N₃₀", "note": "In 1 of 6 places it took a host atom's site. Its record has doubts on 3 of 6 places.", "r²SCAN": 1.7, "PBEsol": 1.65, "RPBE": 1.66}, {"member": "amorphous Ta₃₆Si₁₄N₅₀", "note": "Its record has doubts on 4 of 6 places.", "r²SCAN": 0.67, "PBEsol": 0.23, "RPBE": 0.75}], "agreement": {"margin": 0.05, "all methods": {"on_each_member's_sign": {"agree": 3, "disagree": 0}, "on_each_pair's_order": {"agree": 3, "disagree": 0}}, "PBEsol against r²SCAN": {"on_each_member's_sign": {"agree": 3, "disagree": 0}, "on_each_pair's_order": {"agree": 3, "disagree": 0}, "mean_difference": -0.307, "mean_absolute_difference_as_percent_of_the_mean_size": 12.1, "mean_absolute_difference_in_changes_between_members_as_percent_of_their_mean_size": 8.6}, "RPBE against r²SCAN": {"on_each_member's_sign": {"agree": 3, "disagree": 0}, "on_each_pair's_order": {"agree": 3, "disagree": 0}, "mean_difference": -0.123, "mean_absolute_difference_as_percent_of_the_mean_size": 7.0, "mean_absolute_difference_in_changes_between_members_as_percent_of_their_mean_size": 10.7}}}]}